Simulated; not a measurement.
{"formula": "Zn2In2Sn", "space_group": "P4/mbm", "property": "Mössbauer parameters", "of": {"nucleus": "119Sn"}, "method": {"name": "r²SCAN", "program": "dft", "known_error": "In our tests its isomer shifts missed 27 measured ones by 0.12 mm/s on average, and its splittings were typically a quarter off, and too large for tin(II)."}, "notes": ["The parameters are for atoms at rest. Velocities are for the γ ray of 23.87 keV. The splitting has the sign of eQVzz, for the excited level's tabulated quadrupole moment Q of −132 mb (Stone, IAEA, INDC(NDS)-0833, 2021).", "The isomer shift is against CaSnO₃ or SnO₂, from the density at the nucleus by a straight line that is fitted to the measured shifts of 27 sites. How well it ranks similar crystals hasn't been tested.", "Spin–orbit coupling is left out, which can move the gradients at and beside In and Sn. In our tests it moved some heavy elements' by next to nothing, and Bi's in Bi₂Se₃ by over half.", "The remaining notes are on the crystal's structure and ground state.", "r²SCAN puts grey tin, the reference for Sn, about 0.1 eV per atom too far below white tin, the metal (against the real difference in Mehl et al., arXiv:2010.07168). So a metal's formation energy can be about 0.1 eV too high for each Sn atom, as our fit to measured intermetallics also finds, with a wide scatter. That changes its energy above the hull only where elemental Sn is a competing phase."], "values": {"sites": {"Sn": {"isomer_shift_mm_per_s": 2.6, "quadrupole_splitting_mm_per_s": -0.48, "Vzz_1e21_V_per_m2": 5.74, "asymmetry": 0, "Vzz_axis": "along c"}}}, "structure": {"cell": {"a": 7.274, "c": 4.176}, "sites": [["Zn", "4g", 0.1225, 0.6225, 0], ["In", "4h", 0.3235, 0.8235, 0.5], ["Sn", "2a", 0, 0, 0]], "relaxed_in": "r²SCAN", "starting_structure": "a calculated one from the Alexandria database"}, "ground_state": {"method": "r²SCAN", "program": "dft", "energy_above_hull_meV_per_atom": 125, "magnetic_order": "none"}, "notes_on_the_results": {"notes": ["At Sn, a coarser mesh of k-points changes the quadrupole splitting by 0.03 mm/s.", "By Löwdin's projections, Sn's valence shell holds 1.64 s and 2.74 p electrons, of which the p orbital along the axis of Vzz holds 0.79 electrons, and the two across it 0.98 each on average. These counts move charge from anions to cations, so they compare only between sites with like neighbours, and to about 0.03 electron. In our tests an imbalance of under 0.2 electron followed the gradient poorly. In a few test crystals an s electron was worth about +3.6 mm/s of shift, and a p electron −0.4."]}, "run_times": {"this_property": ["r²SCAN single point with electric field gradients, 2 runs (10 atoms): 12 s (882 k-points) and 21 s (1,792 k-points) on 16 vCPUs.", "r²SCAN single point (10 atoms, 384 k-points): 24 s on 4 vCPUs (AMD EPYC).", "Together these used 10 vCPU-minutes."]}}